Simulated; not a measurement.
{"formula": "LaYAlGe", "space_group": "Amm2", "property": "orbital make-up of the electronic states", "method": {"name": "r²SCAN, with Löwdin's projections of the states", "program": "our DFT code", "known_error": "In our tests on 61 crystals, our DFT code and VASP agreed within 0.05 eV on a centre and 1 point on a share nine times in ten, but another choice of orbitals often changes a share by 10 to 60% of itself, and typically moves a centre by 0.1 eV, or by 0.3 for an early metal's d and 0.7 for a metal's p."}, "notes": ["Our DFT code projects the states on free atoms' orbitals, made orthogonal by Löwdin's method, and our own script averages over energy, so counts and shares are approximate.", "A shell's centre is the mean energy of the middle 80% of its filled states, over all its element's atoms, and its marks are the means around their 10% and 90% points. Its count includes its share of the bonds, so a formally empty shell has one too.", "Densities of states are of both spins, and are converged to about 5%, except beside narrow peaks and in dips. Those at the Fermi level are averaged over about 0.1 eV, so beside a steep edge they take in its tail.", "The rest of the states lies in shells that aren't named, such as most elements' outer s, or in no orbital, as between the atoms. Most metals' empty p shells aren't projected on, so their neighbours' counts and shares take in part of that weight.", "The d shells of La and Y are wide enough to take in part of the neighbours' states, so their weight in the filled states and at the Fermi level can be too high.", "The f shell of La is empty in the free atom, so its count is mixed in from other states, and its weight in the filled states and at the Fermi level depends much on the projection."], "caution": "The crystal's structure or ground state is in some doubt; see the notes after the results.", "structure": {"cell": {"a": 4.103, "b": 4.487, "c": 11.313}, "sites": [["La", "2a", 0, 0, 0], ["Y", "2b", 0.5, 0, 0.2817], ["Al", "2b", 0.5, 0, 0.5783], ["Ge", "2a", 0, 0, 0.7199]], "relaxed_in": "r²SCAN", "starting_structure": "a calculated one from the Alexandria database"}, "values": {"filled_shells": {"La 5d": {"electrons_per_atom": 2.3, "centre_eV": -1.65, "lower_mark_eV": -5.2, "upper_mark_eV": -0.3}, "La 4f": {"electrons_per_atom": 0.1, "centre_eV": -1.41, "lower_mark_eV": -3.9, "upper_mark_eV": -0.3}, "Y 4d": {"electrons_per_atom": 1.9, "centre_eV": -1.74, "lower_mark_eV": -6.2, "upper_mark_eV": -0.3}, "Al 3p": {"electrons_per_atom": 2.1, "centre_eV": -2.19, "lower_mark_eV": -7.6, "upper_mark_eV": -0.6}, "Ge 4s": {"electrons_per_atom": 1.3, "centre_eV": -8.65, "lower_mark_eV": -9.4, "upper_mark_eV": -5.2}, "Ge 4p": {"electrons_per_atom": 3.1, "centre_eV": -2.46, "lower_mark_eV": -5.0, "upper_mark_eV": -1.2}}, "states_at_the_fermi_level_per_eV_per_atom": 0.53, "mean_states_per_eV_per_atom_in_ranges_from_the_fermi_level": {"−1.5 to 0 eV": 0.68, "−0.3 to 0 eV": 0.49, "0 to 0.3 eV": 0.64, "0 to 1.5 eV": 0.61}, "shares_at_the_fermi_level_percent": {"Y 4d": 37, "La 5d": 35, "Al 3p": 12, "Ge 4p": 5, "La 4f": 3, "the rest": 7}, "states_at_the_fermi_level_per_eV_per_atom_of_its_element": {"La 5d": 0.74, "La 4f": 0.056, "Y 4d": 0.78, "Al 3p": 0.25, "Ge 4s": 0.006, "Ge 4p": 0.11}}, "ground_state": {"method": "r²SCAN", "program": "our DFT code", "energy_above_hull_meV_per_atom": 60, "magnetic_order": "ferromagnetic", "kind_of_order_is_decided_in_this_method": false}, "notes_on_the_results": {"notes": ["Energies are from the Fermi level, and states are counted down to −12 eV, or −17 for La 5d, Y 4d, Al 3p, Ge 4s and Ge 4p. A shell may have gaps between its marks, so its centre is a mean and needn't be a level. Weight in a distant band can pull a mark far out, and the centre too.", "Within 1.5 eV of the Fermi level the density of states, per eV and atom and averaged over about 0.1 eV, is highest (1.02) at −1.45 eV. It stays above half of that from −2.53 to −0.23 eV, which reaches beyond those 1.5 eV. Within 1.5 eV of the Fermi level it is lowest (0.47) at −0.10 eV.", "The remaining notes are on the crystal's structure and ground state.", "The magnetic order is undecided, since a rougher run with opposed spins, which are slight within the atomic spheres, ended near or below parallel spins and wasn't followed up. DFT often gives a metal weak moments that the real one lacks, so this one's may not be real."]}, "run_times": {"this_property": ["Our DFT code, r²SCAN single point with density of states, 2 runs (4 atoms, 16×16×16 k-mesh for the density of states, spin-polarised): 67 s (9×9×9 k-mesh) and 86 s (13×13×13 k-mesh) on 16 vCPUs (AMD EPYC)."]}}